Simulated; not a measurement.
{"series": "A molecule breaks one of a surface atom's bonds (the proton's relay: H₂O; the surface: Si(110), with one H on each top Si atom; the site: 1; the bond: to *Si (a back bond); the atom's end groups: H; the atom's bonds to the solid: 3)", "what_changes": "the etchant", "about": "These values are gathered from the members' own records, and the series may have further members that aren't given here. A pair of members is compared in the methods that have both. The methods disagree on it if two put it in opposite orders, each by more than any stated margin, and it's otherwise too close to tell if one is within that margin. Signs are counted likewise. A percentage is null where the mean size is within the margin. Agreement between methods doesn't show that they're right.", "quantities": [{"quantity": "the adsorption energy, in eV", "methods_and_checks": ["Plane-wave PAW DFT on slabs in VASP 6.6.1, with no zero-point terms. A learned potential proposed the structures, r²SCAN+rVV10 converged them, and any other method is a single point on those. Where 17 saddles from the same search were set against experiments, mostly for small molecules on silicon and metals, r²SCAN+rVV10's energy from the gas was off by 0.38 eV on average (70% of their mean size), and too low in 16. Against seven measured activation energies of eliminations from silanes, halodisilanes and germanes in the gas, r²SCAN+rVV10 with zero-point terms was off by 0.18 eV on average (8%), and missed our mark on the changes between like reactions (0.28 eV off, or about 100% of their mean size). On those molecules ωB97M-V (7%) and CCSD(T) (5%) met our marks. The highest step of one atom's removal didn't predict the measured activation energies of eight whole etches of Si and SiO₂, and missed our mark. Three of those, all by halogens or their atoms, had a stage for which no path to a stable product was found, and the other five were off by 0.8 eV on average (about 80%). These checks, and any counts of repeated searches, are from calculations in our DFT code, another code. The quickest 26 of 28 steps that were searched afresh in both codes had the same sort of outcome, though in one a search found only a part of the path. Their r²SCAN+rVV10 barriers and other energies differed by a mean 0.018 eV (under 2%), and by at most 0.05 eV but for two reaction energies (0.13 and 0.28 eV), whose searches probably found different products. The other 2 weren't compared. RPBE has no dispersion term, so can put a state that dispersion binds, as it does a large adsorbed molecule, far too high. The methods' agreement is therefore also counted without it. A value “on a cluster” is a hybrid's on the slab, corrected to the named method on a cluster that is cut from it, and so isn't independent of that hybrid's."], "members": [{"member": "HF", "note": "Its own record lists a doubt.", "r²SCAN+rVV10": -0.71, "CCSD(T) on a cluster": -0.58, "HSE06-D3(BJ)": -0.65, "rev-vdW-DF2": -0.66, "RPBE": -0.27, "ωB97M-V on a cluster": -0.65}, {"member": "H₂O", "note": "Its own record lists a doubt. Its path starts with one bond already parted, for which no saddle was located.", "r²SCAN+rVV10": -0.54, "CCSD(T) on a cluster": -0.46, "HSE06-D3(BJ)": -0.49, "rev-vdW-DF2": -0.5, "RPBE": -0.07, "ωB97M-V on a cluster": -0.5}], "agreement": {"margin": 0.03, "all methods but CCSD(T) on a cluster and RPBE and ωB97M-V on a cluster": {"on_each_member's_sign": {"agree": 2, "disagree": 0}, "on_each_pair's_order": {"agree": 1, "disagree": 0}}, "all methods": {"on_each_member's_sign": {"agree": 2, "disagree": 0}, "on_each_pair's_order": {"agree": 1, "disagree": 0}}, "HSE06-D3(BJ) against r²SCAN+rVV10": {"on_each_member's_sign": {"agree": 2, "disagree": 0}, "on_each_pair's_order": {"agree": 1, "disagree": 0}, "mean_difference": 0.055, "mean_absolute_difference_as_percent_of_the_mean_size": 8.8, "mean_absolute_difference_in_changes_between_members_as_percent_of_their_mean_size": 5.9}, "rev-vdW-DF2 against r²SCAN+rVV10": {"on_each_member's_sign": {"agree": 2, "disagree": 0}, "on_each_pair's_order": {"agree": 1, "disagree": 0}, "mean_difference": 0.045, "mean_absolute_difference_as_percent_of_the_mean_size": 7.2, "mean_absolute_difference_in_changes_between_members_as_percent_of_their_mean_size": 5.9}, "CCSD(T) on a cluster against r²SCAN+rVV10": {"on_each_member's_sign": {"agree": 2, "disagree": 0}, "on_each_pair's_order": {"agree": 1, "disagree": 0}, "mean_difference": 0.105, "mean_absolute_difference_as_percent_of_the_mean_size": 16.8, "mean_absolute_difference_in_changes_between_members_as_percent_of_their_mean_size": 29.4}, "RPBE against r²SCAN+rVV10": {"on_each_member's_sign": {"agree": 2, "disagree": 0}, "on_each_pair's_order": {"agree": 1, "disagree": 0}, "mean_difference": 0.455, "mean_absolute_difference_as_percent_of_the_mean_size": 72.8, "mean_absolute_difference_in_changes_between_members_as_percent_of_their_mean_size": 17.6}, "ωB97M-V on a cluster against r²SCAN+rVV10": {"on_each_member's_sign": {"agree": 2, "disagree": 0}, "on_each_pair's_order": {"agree": 1, "disagree": 0}, "mean_difference": 0.05, "mean_absolute_difference_as_percent_of_the_mean_size": 8.0, "mean_absolute_difference_in_changes_between_members_as_percent_of_their_mean_size": 11.8}}}, {"quantity": "the reaction energy, in eV", "methods_and_checks": ["Plane-wave PAW DFT on slabs in VASP 6.6.1, with no zero-point terms. A learned potential proposed the structures, r²SCAN+rVV10 converged them, and any other method is a single point on those. Where 17 saddles from the same search were set against experiments, mostly for small molecules on silicon and metals, r²SCAN+rVV10's energy from the gas was off by 0.38 eV on average (70% of their mean size), and too low in 16. Against seven measured activation energies of eliminations from silanes, halodisilanes and germanes in the gas, r²SCAN+rVV10 with zero-point terms was off by 0.18 eV on average (8%), and missed our mark on the changes between like reactions (0.28 eV off, or about 100% of their mean size). On those molecules ωB97M-V (7%) and CCSD(T) (5%) met our marks. The highest step of one atom's removal didn't predict the measured activation energies of eight whole etches of Si and SiO₂, and missed our mark. Three of those, all by halogens or their atoms, had a stage for which no path to a stable product was found, and the other five were off by 0.8 eV on average (about 80%). These checks, and any counts of repeated searches, are from calculations in our DFT code, another code. The quickest 26 of 28 steps that were searched afresh in both codes had the same sort of outcome, though in one a search found only a part of the path. Their r²SCAN+rVV10 barriers and other energies differed by a mean 0.018 eV (under 2%), and by at most 0.05 eV but for two reaction energies (0.13 and 0.28 eV), whose searches probably found different products. The other 2 weren't compared. RPBE has no dispersion term, so can put a state that dispersion binds, as it does a large adsorbed molecule, far too high. The methods' agreement is therefore also counted without it. A value “on a cluster” is a hybrid's on the slab, corrected to the named method on a cluster that is cut from it, and so isn't independent of that hybrid's."], "members": [{"member": "HF", "note": "Its own record lists a doubt. It's to the lowest product found. The path's own is -0.65 eV in r²SCAN+rVV10.", "r²SCAN+rVV10": -0.7, "HSE06-D3(BJ)": -0.5, "rev-vdW-DF2": -0.64, "RPBE": -0.41}, {"member": "H₂O", "note": "Its own record lists a doubt. It's to the lowest product found. The path's own is -0.21 eV in r²SCAN+rVV10.", "r²SCAN+rVV10": -0.28, "HSE06-D3(BJ)": -0.1, "rev-vdW-DF2": -0.23, "RPBE": 0.05}], "agreement": {"margin": 0.03, "all methods but RPBE": {"on_each_member's_sign": {"agree": 2, "disagree": 0}, "on_each_pair's_order": {"agree": 1, "disagree": 0}}, "all methods": {"on_each_member's_sign": {"agree": 1, "disagree": 1}, "on_each_pair's_order": {"agree": 1, "disagree": 0}}, "HSE06-D3(BJ) against r²SCAN+rVV10": {"on_each_member's_sign": {"agree": 2, "disagree": 0}, "on_each_pair's_order": {"agree": 1, "disagree": 0}, "mean_difference": 0.19, "mean_absolute_difference_as_percent_of_the_mean_size": 38.8, "mean_absolute_difference_in_changes_between_members_as_percent_of_their_mean_size": 4.8}, "rev-vdW-DF2 against r²SCAN+rVV10": {"on_each_member's_sign": {"agree": 2, "disagree": 0}, "on_each_pair's_order": {"agree": 1, "disagree": 0}, "mean_difference": 0.055, "mean_absolute_difference_as_percent_of_the_mean_size": 11.2, "mean_absolute_difference_in_changes_between_members_as_percent_of_their_mean_size": 2.4}, "RPBE against r²SCAN+rVV10": {"on_each_member's_sign": {"agree": 1, "disagree": 1}, "on_each_pair's_order": {"agree": 1, "disagree": 0}, "mean_difference": 0.31, "mean_absolute_difference_as_percent_of_the_mean_size": 63.3, "mean_absolute_difference_in_changes_between_members_as_percent_of_their_mean_size": 9.5}}}]}